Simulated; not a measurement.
{"formula": "CuBe2GaSe4", "space_group": "I-42m", "property": "Seebeck coefficient against doping and temperature", "of": {"carriers": "holes"}, "method": {"name": "Boltzmann equation at a constant relaxation time, on r²SCAN's bands with spin–orbit coupling", "program": "The DFT code and BoltzTraP2 26.3.1", "known_error": "In our only tests with gaps over 1 eV in r²SCAN, on three oxides and TiCoSb, whose gaps reach 2.2 eV, it fell short of all 14 measured coefficients, typically by a third."}, "notes": ["BoltzTraP2 interpolated the bands from 183 k-points that symmetry leaves distinct, and misses further points near the edges by about 1 meV.", "Each mass is that of one parabolic band with as many holes and the same conductivity or Seebeck coefficient.", "The values without an axis are for grains of all orientations side by side.", "While one sign of carrier conducts, the coefficient depends on how the relaxation time changes with energy, and not on its length. The second set of values has scattering in proportion to the density of states, which in doped crystals missed measurements by more, nearly always falling short, and sometimes had the wrong sign.", "Doping only moves the Fermi level in the static crystal's bands, which is crude at 10²¹ per cm³. Phonon drag and polarons are left out, and whether the crystal can be so doped or so heated isn't calculated.", "The remaining notes are on the crystal's structure and ground state.", "r²SCAN puts Cu's and Ag's filled d levels too high, so such a compound's gap is typically 0.6 to 1.1 eV too narrow, and can close."], "values": {"net_doping_per_cm3": [1e+18, 1e+19, 1e+20, 1e+21], "seebeck_coefficient_microvolt_per_K": {"300 K": [503, 316, 166, 70], "600 K": [657, 461, 275, 131], "900 K": [738, 540, 346, 174]}, "seebeck_coefficient_with_scattering_by_density_of_states_microvolt_per_K": {"300 K": [368, 184, 72, 6], "600 K": [519, 324, 152, 36], "900 K": [608, 411, 222, 72]}, "seebeck_coefficient_by_axis_microvolt_per_K": {"a": {"300 K": [504, 317, 171, 72], "600 K": [663, 466, 280, 133], "900 K": [742, 544, 350, 177]}, "c": {"300 K": [502, 312, 155, 65], "600 K": [644, 447, 262, 124], "900 K": [726, 528, 334, 167]}}, "conductivity_over_relaxation_time_1e18_per_ohm_m_s": {"300 K": [0.037, 0.37, 3.4, 27], "600 K": [0.031, 0.3, 2.9, 24], "900 K": [0.025, 0.25, 2.4, 21]}, "conductivity_over_relaxation_time_by_axis_1e18_per_ohm_m_s": {"a": {"300 K": [0.039, 0.38, 3.5, 30], "600 K": [0.033, 0.33, 3.2, 27], "900 K": [0.027, 0.27, 2.6, 23]}, "c": {"300 K": [0.034, 0.34, 3.1, 20], "600 K": [0.026, 0.26, 2.5, 18], "900 K": [0.02, 0.2, 1.9, 16]}}, "fermi_level_below_the_valence_band_top_eV": {"300 K": [-0.07, -0.01, 0.07, 0.22], "600 K": [-0.23, -0.11, 0.02, 0.19], "900 K": [-0.43, -0.25, -0.07, 0.14]}, "conductivity_mass_in_electron_masses": {"300 K": [0.75, 0.77, 0.83, 1.0], "600 K": [0.92, 0.93, 0.96, 1.2], "900 K": [1.1, 1.1, 1.2, 1.4]}, "seebeck_mass_in_electron_masses": {"300 K": [1.1, 1.2, 1.5, 2.4], "600 K": [1.8, 1.8, 1.9, 2.5], "900 K": [2.2, 2.2, 2.3, 2.5]}, "highest_power_factor_over_relaxation_time_1e10_W_per_m_K2_s": {"300 K": 13, "600 K": 41, "900 K": 63}, "doping_at_that_power_factor_per_cm3": {"300 K": 1e+21, "600 K": 1e+21, "900 K": 1e+21}, "seebeck_coefficient_at_that_power_factor_microvolt_per_K": {"300 K": 70, "600 K": 131, "900 K": 174}, "with_a_coefficient_of_at_least_100_microvolt_per_K": {"highest_power_factor_over_relaxation_time_1e10_W_per_m_K2_s": {"300 K": 12}, "doping_at_that_power_factor_per_cm3": {"300 K": 4e+20}, "seebeck_coefficient_at_that_power_factor_microvolt_per_K": {"300 K": 101}}, "gap_of_these_bands_eV": 1.94}, "structure": {"cell": {"a": 5.37, "c": 10.769}, "sites": [["Cu", "2a", 0, 0, 0], ["Be", "4d", 0, 0.5, 0.25], ["Ga", "2b", 0, 0, 0.5], ["Se", "8i", 0.248, 0.248, 0.1355]], "relaxed_in": "r²SCAN", "starting_structure": "a calculated one, made by putting other elements into a structure from the Materials Project or the Crystallography Open Database and relaxing it with the learned potential PET-OMat"}, "ground_state": {"method": "r²SCAN", "program": "dft", "energy_above_hull_meV_per_atom": 26, "magnetic_order": "none"}, "notes_on_the_results": {"notes": ["The bands have a gap of 1.94 eV, against a gap of 2.00 eV without spin–orbit coupling.", "Within 0.3 eV of their top, the valence bands have maxima at Γ (one valley) and at Γ (one valley, 0.09 eV lower).", "The highest power factor is sought among the dopings of 10¹⁷ to 10²¹ per cm³ that give the coefficient the carriers' own sign, and leave the Fermi level within 0.5 eV of the gap. At 300, 600 and 900 K it is still rising at one of those limits. At 300 K its coefficient is under 100 μV/K in size, so the carriers' own conduction of heat would leave a poor thermoelectric."]}, "run_times": {"this_property": ["r²SCAN+SOC single point with band energies, 3 runs (8 atoms, 75 k-points): from 11 s (bands at 30 k-points) to 26 s (bands at 119 k-points) on 16 vCPUs (AMD EPYC), summing to 59 s.", "BoltzTraP2, band interpolation and Boltzmann transport (8 atoms, 14 bands, 183 irreducible k-points): 7 s on 4 vCPUs (Intel Xeon).", "BoltzTraP2, band interpolation and search for valleys (8 atoms, 14 bands, 183 irreducible k-points): 3 s on 4 vCPUs (Intel Xeon).", "Together these used 16 vCPU-minutes."]}}